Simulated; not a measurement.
{"formula": "Nb2O3", "space_group": "R-3", "property": "electronic permittivity and Born charges", "method": {"name": "HSE06 perturbation theory, with the ions held, on the structure from r²SCAN", "program": "dft", "known_error": "In our tests of HSE06 on 19 crystals without moments, the electronic permittivity was typically 2% from the measured one, and at worst 35% too low."}, "notes": ["The structure's stability wasn't tested in HSE06."], "caution": "Some of these results are doubtful; see the notes after them.", "structure": {"cell": {"a": 8.07, "c": 14.524}, "sites": [["Nb", "6c", 0, 0, 0.2218], ["Nb", "18f", 0.0204, 0.2087, 0.4225], ["O", "18f", 0.0228, 0.202, 0.6757], ["O", "18f", 0.0814, 0.2402, 0.1636]], "relaxed_in": "r²SCAN", "starting_structure": "a guess, made by putting other elements into another crystal's structure, and relaxing or resizing it with learned potentials"}, "values": {"electronic_permittivity": null, "refractive_index": null, "principal_refractive_indices": null, "birefringence": null, "reflectance_below_the_gap": null, "electronic_polarisability_Å3_per_formula_unit": null, "electronic_permittivity_tensor": null, "born_charges_e": null}, "ground_state": {"method": "r²SCAN", "program": "dft", "energy_above_hull_meV_per_atom": 0, "magnetic_order": "none"}, "notes_on_the_results": {"notes": ["The numbers that follow are only as calculated, and are too unsure to count as results. The response to a field didn't converge with the k-points of our usual mesh, and no finer one was run.", "Electronic permittivity ε∞, with the ions held: 16.78 in the plane of a and b and 7.77 along c, with a mean of 13.78. Well below the gap and above the vibrations, the mean gives a refractive index of 3.712, and the birefringence is 1.309, with the lower index for a field along c.", "Born charges in e, as means over directions: Nb1 +7.87 (principal values +4.76, +9.42 and +9.42), Nb2 +3.13 (principal values +1.20, +2.93 and +5.26), O1 −2.50 (principal values −4.83, −2.49 and −0.16), O2 −3.26 (principal values −8.17, −0.86 and −0.73).", "Where the gap without exact exchange is narrow or closed, as it is here, HSE06's electronic permittivity can be far off.", "The remaining notes are on the crystal's structure and ground state.", "In r²SCAN, a gap as narrow as this crystal's is often half the real one, or less."]}, "run_times": {"this_property": ["HSE06 single point (20 atoms, 32 k-points): 19 s on 16 vCPUs (AMD EPYC).", "HSE06 DFPT permittivity and Born charges with their ground state (20 atoms, 32 k-points): 12 min on 32 vCPUs (AMD EPYC).", "Together these used 6.8 vCPU-hours."]}}